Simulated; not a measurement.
{"property": "capture of carriers at a defect's level", "host": "hafnon, HfSiO₄", "formula": "HfSiO4", "space_group": "I4_1/amd", "defect": "a vacancy of O", "symbol": "v_O", "level": "(0/-1)", "series": ["Capture at the levels of v_O in hafnon, HfSiO₄", "Capture at the (0/-1) level of v_O in hafnon, HfSiO₄, alone and with a neighbouring defect", "Capture at the (0/-1) level of defects on a site of O in hafnon, HfSiO₄", "Capture at the (0/-1) level of a vacancy on an anion's site, in several hosts"], "method": "Every value is calculated by DFT, and not measured, in our plane-wave PAW DFT code. Each is under its method's name: the screened hybrid HSE06; DD-r²SCAN, which is r²SCAN with a share of 1/ε∞ = 0.269 of unscreened exact exchange; the middle-range hybrid HISS; or plain r²SCAN, whose gap is too narrow. The cell has 180 sites, on r²SCAN's lattice, with one mean-value k-point and smooth cutoffs centred on 510 eV (HSE06 and HISS) and 540 eV (DD-r²SCAN and r²SCAN). Each charge's start came from a search of many sites, shapes and spins in r²SCAN and HSE06, on an earlier build. HSE06 relaxed those starts. To find two states that a downhill path joins, one charge's structure is then given the other charge and relaxed. Each method relaxed both states at those spins, and followed each along the line through the minima, with closed shells kept unpolarised. Lower electronic states were searched for at both minima's structures, and not at the other points. The points take a looser SCF tolerance than the default, which moved a test's energy by under 0.2 meV. Where the carrier leaves its orbital on the defect, the difference of the two curves is extended as a straight line. Levels have Kumagai and Oba's correction (Phys. Rev. B 89, 195205), and count from that method's own band edges. The ions beyond the cell are added, as a second vibration that a point charge displaces, to the relaxation energies, Huang–Rhys factors, light, barriers and cross-sections. Cross-sections follow Alkauskas, Yan and Van de Walle (Phys. Rev. B 90, 075202), on each method's anharmonic curves. All take HSE06's electron–phonon coupling with the bands within 26 meV of the edge, uncorrected for the cell's charge, and a point charge's Sommerfeld factor at HSE06's harmonic mean mass. That analysis is by our own code. There is no spin–orbit coupling, dispersion term, vibrational entropy or narrowing of the gap by vibrations.", "lab_check": {"result": "This kind missed most of the marks that were set before it was compared with measurements. Only its levels passed. The figures are HSE06's, mostly for Si, Ge and GaN, and no gate oxide or silicon nitride was checked.", "levels": "Passed in HSE06 and DD-r²SCAN, and missed in the other two. 55 of 57 were found, and missed by 0.13 eV on average (10% of the gap), and by up to 0.67. DD-r²SCAN's missed by 0.13, HISS's by 0.18 and r²SCAN's by 0.28. Differences within a host missed by 0.14 eV, which is 90% of their mean size, though those over 0.2 eV had the right sign in 93% of pairs. The only three in oxides (Ga₂O₃ and ZnO) were all about 0.4 eV too shallow (34 to 71% of their depth). HSE06's gaps of GaN and AlN are 8% too narrow, and the other hybrids' 5 to 16% too wide. Oxides' gaps may be further off.", "relaxation_energies": "Missed. 20 were too large by 0.17 eV on average (53% of the measured mean), as an offset and not a factor, and the other hybrids' were larger still. In GaN about 0.07 eV of that comes from how the measured ones are defined. Changes within a host were good to 28%, and those over 0.1 eV had the right sign in 96% of pairs. Ten phonon energies were 37% too low, largely as they leave out the ions beyond the cell.", "light": "Missed. All 16 energies were too low, by 0.45 eV on average (17%; DD-r²SCAN's missed by 12% and HISS's by 11%) and by up to 1.3 in ZnO, though changes over 0.2 eV within a host all had the right sign. Ten widths in GaN were within 11% on average, but their order was unreliable.", "cross_sections": "Missed badly. 30 of 44 got a value. The 16 that release under three times their relaxation energy were off by a median factor of 10, and by up to 10⁵. The other 14 were off by a median factor of about 6,000, and by up to 10¹⁰ or more, nearly all too low, as were all 7 at attractive centres.", "barriers": "Missed. The cross-sections' own had a value for only 11, which missed by 0.02 eV on average, or as much as their size. Of the 16 classical barriers on the curves, 8 were under 0.1 eV, and the rest were 0.12 to 2.3 eV. So a high barrier or a small cross-section here doesn't show that the real capture is slow."}, "known_error": "A random sample, of 69 levels of 25 defects, was repeated in HSE06 in a cell about twice as large, at one k-point. In gaps over 2 eV the levels moved by 0.3% of the gap on average, the relaxation energies by 1.5% of their mean and the barriers by 5% of theirs. In narrower gaps those were 1.3%, 7% and 27%, the last mostly in a few cases. Cross-sections typically moved under twofold, but at worst by over 10⁵ (in Ge). By the later, fuller set of those repeats, about one in nine distances between the minima, and one in seven Huang–Rhys factors, moved by 10% or more. Searching 26 crossings in all coordinates changed their barriers by about 20% of their mean, and lowered 5 by over 0.1 eV. In a small cell, VASP's HSE06 repeated 172 sums of the two relaxation energies to 0.3% of their mean in the wider gaps, and to 0.5% in the narrower. In one more it ended in another electronic state, and was 55% higher. A barrier that rests on an extended curve is rough. Searching 61 defects again, with three times the random moves, found a lower state at 7 of their 183 stable charges (4%).", "definitions": "Q is the mass-weighted distance along the straight line from the higher charge's minimum (x = 0) to the lower's (x = 1). A charge's relaxation energy is its energy at the other's structure above its own minimum. Its phonon energy is from the cell's curvature along Q about that minimum, and its Huang–Rhys factor counts the phonons in its relaxation. A barrier on the curves is the least classical energy at which the two states meet, with the carrier at its band's edge. Tunnelling or a crossing off the line can make a real activation energy far lower, and a repulsive centre's field adds to it. Marcus's is (released − λ)²/4λ, for the mean relaxation energy λ, where the two are within twofold. A capture is inverted if it releases more than the final charge's relaxation energy. Light's energies are vertical ones, between the level and that band's edge. They're given where they lie in the gap and both charges keep the carrier on the defect, and don't show that it glows. A width is at half height, for a Gaussian. It takes one vibration along the line for all those in the cell, and so is narrower than they would give wherever soft and stiff ones both take part. A cross-section is for direct capture by many phonons alone, into one final structure, and is the coefficient over √(3kT/m), with the density-of-states mass. It leaves out capture through excited or hydrogen-like states, other vibrations, Auger capture and light, so a real one can be far larger. The carrier is taken to be in its band, though many oxides trap holes by themselves. A host's atom between the sites, with an empty site beside it, has sometimes just swung aside by about 1 Å, with its bonds whole. A small v is a vacancy.", "notes_with_values_in_HSE06_unless_they_name_another_method": ["Some of these results are doubtful; see the notes after them."], "band_gap_eV": {"HSE06": 7.24, "DD-r²SCAN": 8.59, "HISS": 8.21, "r²SCAN": 5.99}, "level_above_valence_band_eV": {"HSE06": 6.41, "DD-r²SCAN": 7.21, "HISS": 7.19, "r²SCAN": 5.51}, "distance_between_the_minima_u½Å": {"HSE06": 5.74, "DD-r²SCAN": 6.07, "HISS": 6.05, "r²SCAN": 5.46}, "longest_move_of_an_atom_Å": {"HSE06": 0.39, "DD-r²SCAN": 0.42, "HISS": 0.42, "r²SCAN": 0.37}, "part_of_each_relaxation_energy_from_ions_beyond_the_cell_eV": 0.31, "states": [{"charge": 0, "net_spin_μB": 0, "structure_in_HSE06": "A 3-fold site of O is empty.", "relaxation_energy_eV": {"HSE06": 1.64, "DD-r²SCAN": 1.76, "HISS": 1.78, "r²SCAN": 1.53}, "phonon_energy_meV": {"HSE06": 21, "DD-r²SCAN": 21, "HISS": 22, "r²SCAN": 21}, "Huang_Rhys_factor": {"HSE06": 66.0, "DD-r²SCAN": 72.0, "HISS": 72.0, "r²SCAN": 61.0}}, {"charge": -1, "net_spin_μB": 1, "structure_in_HSE06": "A 3-fold site of O is empty. Of the host's other atoms, these have drawn together: Hf–Si from 3.61 to 2.91 Å.", "relaxation_is_a_rough_one_from_an_extended_curve_in": "r²SCAN", "relaxation_energy_eV": {"HSE06": 0.91, "DD-r²SCAN": 0.99, "HISS": 0.98, "r²SCAN": 1.16}, "phonon_energy_meV": {"HSE06": 18, "DD-r²SCAN": 18, "HISS": 18, "r²SCAN": 17}, "Huang_Rhys_factor": {"HSE06": 37.0, "DD-r²SCAN": 42.0, "HISS": 40.0, "r²SCAN": 53.0}}], "electron_capture": {"reaction": "v_O(0) + e⁻ → v_O(-1)", "centre": "neutral", "energy_released_eV": {"HSE06": 0.83, "DD-r²SCAN": 1.38, "HISS": 1.02, "r²SCAN": 0.49}, "barrier_rests_on_an_extended_curve_in": "HSE06, DD-r²SCAN, HISS and r²SCAN", "barrier_on_the_curves_eV": {"HSE06": 0.06, "DD-r²SCAN": 0.0, "HISS": 0.04}, "Marcus's_barrier_eV": {"HSE06": 0.04, "DD-r²SCAN": 0.0, "HISS": 0.02, "r²SCAN": 0.14}, "emitted_light_eV": {"DD-r²SCAN": 0.38}, "absorbed_light_that_frees_the_carrier_eV": {"HSE06": 2.47, "DD-r²SCAN": 3.14, "HISS": 2.8, "r²SCAN": 2.01}, "doubts_on_the_cross_section": "A value over 7.0e-15 cm² passes what s-wave scattering allows at 300 K, so it only shows that the capture is very fast.", "direct_multiphonon_cross_section_at_300_K_cm²": {"HSE06": 4.5e-15, "DD-r²SCAN": 3.4e-14, "HISS": 7.5e-15, "r²SCAN": 4.3e-16}, "its_range_among_the_hybrids_in_decades": 0.9, "in_HSE06": {"coupling_eV_per_u½Å": 0.013, "coupling_taken_at": "v_O(-1)", "Sommerfeld_factor_at_300_K": 1.0, "coefficient_at_300_K_cm³_per_s": 2.1e-08, "cross_section_cm²": {"150 K": 3.5e-15, "450 K": 4.9e-15}, "its_activation_energy_near_300_K_eV": 0.01}}, "hole_capture": {"reaction": "v_O(-1) + h⁺ → v_O(0)", "centre": "attractive", "energy_released_eV": {"HSE06": 6.41, "DD-r²SCAN": 7.21, "HISS": 7.19, "r²SCAN": 5.51}, "barrier_on_the_curves_eV": {"HSE06": "over 2.5", "DD-r²SCAN": "over 2.5", "HISS": "over 2.5", "r²SCAN": "over 2.5"}, "Marcus's_barrier_eV": {"HSE06": "over 2.5", "DD-r²SCAN": "over 2.5", "HISS": "over 2.5", "r²SCAN": "over 2.5"}, "emitted_light_eV": {"HSE06": 4.77, "DD-r²SCAN": 5.44, "HISS": 5.41, "r²SCAN": 3.98}, "its_width_at_0_K_eV": {"HSE06": 0.53, "DD-r²SCAN": 0.54, "HISS": 0.54, "r²SCAN": 0.53}, "absorbed_light_that_frees_the_carrier_eV": {"DD-r²SCAN": 8.2, "HISS": 8.17}, "doubts_on_the_cross_section": "In HSE06 the capture releases over three times its relaxation energy, where one vibration gives far too little, and other routes usually take over. The coupling along the line is very weak, as it is where symmetry forbids it, so other vibrations, or a band just past the edge, may carry the capture. An attractive centre often captures much faster through its hydrogen-like states.", "direct_multiphonon_cross_section_at_300_K_cm²": {"HSE06": "under 1e-24", "DD-r²SCAN": "under 1e-24", "HISS": "under 1e-24", "r²SCAN": "under 1e-24"}, "in_HSE06": {"coupling_eV_per_u½Å": 0.0001, "coupling_taken_at": "v_O(-1)", "Sommerfeld_factor_at_300_K": 21.0}}, "agreement_between_methods": {"the_level_lies": {"in the gap's upper half": "HSE06, DD-r²SCAN, HISS and r²SCAN"}, "the_lower_barrier_on_the_curves_is": {"the electron's": "HSE06, DD-r²SCAN, HISS and r²SCAN"}, "the_electron's_capture_is": {"not inverted": "HSE06 and r²SCAN", "inverted": "DD-r²SCAN and HISS"}, "the_hole's_capture_is": {"inverted": "HSE06, DD-r²SCAN, HISS and r²SCAN"}, "range_of_λ_among_the_hybrids_as_percent_of_its_mean": 8}, "atoms_in_HSE06": {"orbital_that_takes_the_carrier": "By Löwdin's projections at x = 0.5 and one k-point, which can make like atoms differ, it has 32% on Hf1 (mostly d), 31% on Hf2 (mostly d) and 10% on Si1 (mostly p), and 2% on the half of the atoms that is furthest from the defect.", "bonds_and_near_distances_that_change_most_Å_from_0_to_-1": ["Hf1–O5 2.253 → 2.763", "Hf1–Si1 3.361 → 2.906", "Hf1–O6 2.103 → 2.427", "Hf1–Hf2 3.667 → 3.349", "Hf3–O5 2.133 → 2.023", "Hf3–O6 2.272 → 2.212", "Hf3–O7 2.253 → 2.305", "Hf3–O8 2.122 → 2.173", "Hf2–Si1 2.900 → 2.950"], "shortest_distances_between_a_vacancy's_neighbours_Å": ["Hf–Si 2.90 → 2.95 (2.99 in the perfect crystal)", "Hf–Si 3.36 → 2.91 (3.61 in the perfect crystal)", "Hf–Hf 3.67 → 3.35 (3.61 in the perfect crystal)"], "columns": "atom | place at x = 0, in Å from the defect's middle | move to x = 1, in Å | moments at x = 0 and 1, in μB | Bader charges likewise", "nearest_atoms": ["Si1 | -1.00 0.00 -0.97 | 0.08 0.00 -0.02 | 0.00 0.09 | 1.95 1.86", "Hf1 | 2.08 0.00 0.39 | -0.38 0.00 -0.11 | 0.00 0.41 | 2.76 2.43", "Hf2 | -1.26 0.00 1.92 | 0.05 0.00 0.02 | 0.00 0.24 | 2.77 2.62", "O1 | -2.35 0.00 0.02 | 0.08 0.00 -0.01 | 0.00 0.00 | -1.55 -1.55", "O2 | 0.84 0.00 2.24 | 0.03 0.00 0.10 | 0.00 0.04 | -1.55 -1.57", "O3 | -1.17 -1.20 -2.12 | 0.00 -0.01 -0.02 | 0.00 0.01 | -1.52 -1.52", "O4 | -1.16 1.20 -2.12 | 0.00 0.01 -0.02 | 0.00 0.01 | -1.52 -1.52", "O5 | 3.26 0.00 2.30 | 0.11 0.00 0.17 | 0.00 0.01 | -1.54 -1.55", "O6 | 4.14 0.00 0.00 | -0.03 0.00 0.04 | 0.00 0.01 | -1.53 -1.55", "Hf3 | 5.36 0.00 1.91 | -0.05 0.00 -0.02 | 0.00 0.00 | 2.85 2.84", "O7 | 5.36 -1.21 3.81 | 0.05 -0.01 0.03 | 0.00 0.00 | -1.54 -1.54", "O8 | 7.44 0.01 2.33 | 0.00 0.00 -0.02 | 0.00 0.00 | -1.54 -1.54"]}, "curves_in_HSE06": {"columns": "x | Q in u½Å | the cell's energy in eV above its own minimum, of v_O(0) | of v_O(-1). Brackets mark a point that the curve leaves out, as one charge's electrons are changing their state there or before it, and a dash one that wasn't obtained.", "points": ["-0.96 | -5.54 | 2.651 | –", "-0.75 | -4.33 | 1.445 | –", "-0.53 | -3.06 | 0.641 | (1.545)", "-0.30 | -1.74 | 0.185 | (1.054)", "0.00 | 0.00 | 0.000 | (0.605)", "0.25 | 1.44 | 0.100 | (0.398)", "0.50 | 2.87 | 0.369 | 0.255", "0.75 | 4.31 | 0.781 | 0.072", "1.00 | 5.74 | 1.333 | 0.000", "1.36 | 7.81 | 2.407 | 0.183", "1.64 | 9.41 | 3.518 | 0.632", "1.92 | 11.01 | 4.946 | 1.433", "2.19 | 12.58 | 6.709 | 2.637"]}, "host_crystal": {"primitive_cell_Å": ["3.2906 3.2906 2.9854", "-3.2906 -3.2906 2.9854", "3.2906 -3.2906 -2.9854"], "supercell_matrix": [[3, 1, 1], [-1, 0, 2], [-2, -3, -2]], "nearest_image_Å": 13.7, "means_over_directions_in_r²SCAN": {"optical_permittivity": 3.72, "static_permittivity": 11.6, "mean_longitudinal_optical_phonon_meV": 95}, "masses_of_one_band_and_valley_in_HSE06": {"electron": {"density_of_states": 6.1, "harmonic_mean": 2.6}, "hole": {"density_of_states": 3.6, "harmonic_mean": 2.3}}}, "notes_on_the_results": {"notes_with_values_in_HSE06_unless_they_name_another_method": ["v_O(-1) is never the lowest charge (a negative U), by at least 0.06 eV: 0 and -2 are equal at 6.35 eV from the valence band's edge.", "In HSE06, DD-r²SCAN, HISS and r²SCAN the carrier changes its orbital on the defect between the minima. The curves keep to one orbital, so barriers beyond that change are less sure."]}, "run_times": ["HSE06 relaxation and search for lower electronic states in our DFT code, 3 runs (179 atoms): 27 to 28 s each on one H200.", "HSE06 in our DFT code: both charges' relaxations, the points of both curves, and the searches for lower electronic states (179 atoms): 258 s on one H100.", "HSE06 relaxation of the perfect supercell, and band edges in the primitive cell, in our DFT code (180 atoms): 23 s on one H200.", "HSE06 electron–phonon couplings with the band edges in our DFT code (179 atoms): 258 s on one H100.", "DD-r²SCAN in our DFT code: both charges' relaxations, the points of both curves, and the searches for lower electronic states (179 atoms): 358 s on one H100.", "DD-r²SCAN relaxation of the perfect supercell, and band edges in the primitive cell, in our DFT code (180 atoms): 21 s on one H200.", "HISS in our DFT code: both charges' relaxations, the points of both curves, and the searches for lower electronic states (179 atoms): 345 s on one H200.", "HISS relaxation of the perfect supercell, and band edges in the primitive cell, in our DFT code (180 atoms): 57 s on one H200.", "r²SCAN in our DFT code: both charges' relaxations, the points of both curves, and the searches for lower electronic states (179 atoms): 1,448 s on 32 vCPUs (Intel Xeon).", "r²SCAN relaxation of the perfect supercell, and band edges in the primitive cell, in our DFT code (180 atoms): 29 s on 32 vCPUs (AMD EPYC)."]}